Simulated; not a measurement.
{"formula": "Tl3NiMn2Cl9", "space_group": "P-3m1", "property": "effective masses", "method": {"name": "r²SCAN+U without spin–orbit coupling or phonons, as the bare bands' conductivity masses, averaged over each edge's carriers at 300 K", "program": "The DFT code and BoltzTraP2 26.3.1"}, "notes": ["A carrier's mass is the harmonic mean over directions.", "The distance to the next band is the least at one k-point, among the states within 0.1 eV of the edge.", "Spin–orbit coupling on its heavy atoms can change the masses markedly.", "Spin–orbit coupling splits a degenerate valence top, and can make the holes' density-of-states mass lighter.", "The moments are held in their order, which a real crystal may have lost at 300 K. Another order, even of nearly the same energy, can halve or double a heavy mass.", "Values are capped at 50 mₑ. A heavier mass is only rough, and the interpolation's noise can make it far too light.", "These masses can depend strongly on the U, and with the same U two codes differed by a quarter in one of our tests. Real carriers in such a crystal may hop as small polarons, which are left out.", "The remaining notes are on the crystal's structure and ground state.", "In our tests on five chlorides and bromides, the gap in r²SCAN with a U was up to 1.5 eV too narrow.", "r²SCAN+U can choose the wrong magnetic order, or give one to a crystal that really has none."], "caution": "Some of these results are doubtful; see the notes after them.", "values": {"electron_mass_mₑ": 2.0, "electron_masses_by_direction_mₑ": {"in the ab plane": 1.4, "along c": "over 50"}, "electron_density_of_states_mass_mₑ": 4.4, "effective_density_of_conduction_states_at_300_K_per_cm3": 2.3e+20, "distance_to_the_next_conduction_band_of_its_spin_eV": 0.23, "hole_mass_mₑ": 3.9, "hole_masses_by_direction_mₑ": {"in the ab plane": 2.7, "along c": 34}, "hole_density_of_states_mass_mₑ": 10, "effective_density_of_valence_states_at_300_K_per_cm3": 8.2e+20, "distance_to_the_next_valence_band_of_its_spin_eV": 0.0}, "structure": {"cell": {"a": 7.014, "c": 8.596}, "sites": [["Tl", "1a", 0, 0, 0], ["Tl", "2d", "1/3", "2/3", 0.3371], ["Ni", "1b", 0, 0, 0.5], ["Mn", "2d", "1/3", "2/3", 0.8285], ["Cl", "3e", 0.5, 0, 0], ["Cl", "6i", 0.163, 0.837, 0.6619]], "relaxed_in": "r²SCAN+U (U = 2.4 eV on Ni and 1.7 eV on Mn)", "starting_structure": "a calculated one from the Alexandria database"}, "ground_state": {"method": "r²SCAN+U", "program": "dft", "energy_above_hull_meV_per_atom": 20, "magnetic_order": "antiferromagnetic"}, "notes_on_the_results": {"notes": ["Electrons: 1.37 mₑ in the ab plane and 4000 along c, with a harmonic mean of 2.05. Their density-of-states mass, with all bands and valleys, is 4.38 mₑ. At the edge's own wavevector, the next band of its spin lies 0.47 eV higher. Among the states within 0.1 eV of the edge, that vertical distance falls to about 0.23 eV.", "Two bands of one spin meet at the valence top, to within 5 meV.", "The magnetic cell is twice as large as the crystal's primitive cell. That folds the bands, so the next band can be the same one, brought from another wavevector."], "on_the_method": {"known_error": "We have no test on magnets or on bands as narrow as its holes', whose masses depend strongly on the functional and the U, and whose real carriers often hop as small polarons."}}, "run_times": {"this_property": ["r²SCAN+U single point with band energies, 8 runs (30 atoms, 81 k-points, spin-polarised): from 53 s (bands at 34 k-points) to 4.3 min (bands at 160 k-points) on 16 vCPUs, summing to 18 min.", "BoltzTraP2, band interpolation and Boltzmann transport (30 atoms, 24 bands, 356 irreducible k-points): 9 s on 4 vCPUs (Intel Xeon).", "Together these used 4.8 vCPU-hours."]}}